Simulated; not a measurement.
{"material": "amorphous SiO₂/largely crystalline HfO₂ with an oxide layer of 75% Ba and 25% Ge", "family": "dipole layers between amorphous silica and largely crystalline hafnia", "design": {"dopant": "Ba", "codopant": "Ge", "share": 25}, "added_cations_1e14_per_cm2": {"Ba": 5.44, "Ge": 1.81}, "method": "Learned potentials made this structure. NEP89 quenched the two films, and PET-MAD relaxed them, and then, with every mass set to 25 u, melted the middle of the stack at 5000 K, held it at 3200 K for 4.5 ps, cooled it to 1400 K in 9 ps and then to 100 K, and relaxed it. r²SCAN at 500 eV (PAW, Γ point, dipole correction) then relaxed it for up to 12 steps, towards 0.12 eV/Å. Atoms tagged 0 stayed where the potentials put them, and those tagged 2 moved as one body. The undoped stacks' and crystalline oxides' values were calculated beforehand in the DFT code, with the same PAW files. A threshold shift is the vacuum step of a blank, which is the same stack with a layer of HfO₂, less this stack's.", "check_against_measurements": "This method missed its check: for six elements, differences between mean shifts were 0.32 V off, where 0.25 was allowed and predicting no change gives 0.44. That supports a large change's direction, and not its size. The other quantities are unchecked. No measured shift was compared for Ba. No measured shift was compared for Ge.", "limits": "There is no silicon channel, gate metal or fixed charge, and the layer was put at the interface by hand. The potentials have no explicit long-range electrostatics. PET-MAD's energies favour large dipoles more than r²SCAN's do, so it probably exaggerates differences between layers. The slab's free faces can set its gap. The melt's height is fixed by an assumed volume for each oxide, which the added thickness mostly repeats.", "note": "This is one small glass. Its step scatters from glass to glass by 0.6 to 1.2 V, depending on the layer, so only the mean of many is a prediction. A state's shares are as the DFT code divides it among the atoms, and another division would give other shares.", "zero_of_the_shifts": "The blank only adds HfO₂ to HfO₂, which should shift nothing, yet its vacuum step lies 0.26 ± 0.05 V from that of the stack with no layer, for an unknown cause. So the zero of these shifts is unsure by about that much, and those from the blank were mostly more negative than the measured ones.", "threshold_shift_of_all_cells_V": {"mean": -1.152, "standard_error": 0.093, "cells": 126, "mean_from_the_stack_with_no_layer": -0.889}, "r2SCAN": {"vacuum_step_hafnia_less_silica_eV": 1.459, "slab_gap_eV": 2.808, "highest_filled_state_shares": {"O": 0.95, "Si": 0.0, "Hf": 0.05, "Ge": 0.0, "Ba": 0.0}, "lowest_empty_state_shares": {"O": 0.66, "Si": 0.31, "Hf": 0.0, "Ge": 0.0, "Ba": 0.03}, "threshold_shift_V": -2.877, "largest_force_left_eV_per_angstrom": 0.107, "dopants": {"Ba": {"effective_coordination_number": 5.88, "oxygen_bond_angstrom": 2.725, "share_of_its_oxygens_on_Si": 0.42, "share_of_its_oxygens_on_Hf": 0.65}, "Ge": {"effective_coordination_number": 3.94, "oxygen_bond_angstrom": 1.749, "share_of_its_oxygens_on_Si": 0.25, "share_of_its_oxygens_on_Hf": 0.62}}, "Si_O_Si_bridges": 44, "oxygens_on_one_Si": 8, "O_O_bonds": 0}, "structure_from_the_learned_potentials": {"cell_angstrom": [10.5, 10.5, 30.0], "elements": "O O O O O O Si O O O O O Si Si O O Si O O Si O O Si Si O O O Si O Si Si O O O O O Si O O O Si O O Si Si Si O Si Si Si Si Si O O Si Si O O O O O Si O O Si O O O O O O O Hf O Hf Hf O Hf Hf Hf O Hf O O O O O O O Hf Hf O Hf Hf O O O O Hf O O O Hf O O O O Hf O O O O O Hf O O O Hf Hf Hf O Hf O O O Hf Hf O O O O O O O O O O Hf Hf O O O Hf O Ge Ge Ba O O Ba O Ba Ba Ba O O Ba O O O O O", "tags": "110111010000111101000011111101010110011010100010111110011111100110000001211121212222122121212111212211212112111221112111122221221122122221211122111111111111111111", "positions_angstrom": [[8.796, 4.312, 13.406], [4.992, 9.597, 12.77], [5.738, 10.232, 6.502], [5.994, 8.136, 10.928], [5.834, 3.818, 10.742], [7.277, 1.016, 14.59], [6.43, 6.566, 7.731], [2.522, 5.506, 13.766], [1.25, 0.537, 7.616], [0.655, 1.933, 5.495], [3.642, 8.702, 6.941], [6.142, 5.999, 9.252], [7.358, 4.686, 14.201], [5.156, 6.917, 10.24], [10.029, 1.457, 9.335], [7.551, 10.144, 12.235], [0.728, 7.141, 8.132], [2.264, 1.774, 9.686], [9.621, 7.134, 5.585], [8.644, 1.46, 8.47], [10.139, 5.967, 7.889], [3.02, 0.403, 5.823], [5.022, 4.511, 11.988], [0.95, 9.321, 13.486], [9.072, 7.217, 10.853], [0.922, 3.437, 13.381], [0.847, 6.383, 11.924], [2.536, 3.854, 13.684], [0.461, 9.756, 5.39], [6.456, 8.943, 12.296], [0.999, 1.764, 8.652], [4.557, 5.904, 11.331], [2.16, 6.698, 7.479], [0.932, 7.539, 9.679], [9.311, 1.748, 12.982], [4.944, 6.432, 7.016], [1.363, 0.512, 5.999], [4.992, 1.449, 10.401], [0.347, 8.995, 11.972], [7.773, 0.113, 8.244], [3.611, 0.815, 9.837], [8.379, 9.39, 6.073], [10.153, 9.276, 18.632], [7.14, 9.61, 7.13], [4.124, 10.233, 6.88], [3.674, 7.267, 7.651], [6.854, 3.572, 15.205], [10.28, 2.947, 6.48], [2.003, 6.808, 12.983], [0.079, 7.615, 11.088], [3.468, 9.351, 12.216], [6.351, 2.284, 10.615], [7.547, 2.3, 9.46], [0.056, 8.493, 7.536], [9.87, 8.713, 6.083], [7.8, 1.057, 13.094], [2.439, 10.06, 13.253], [3.11, 7.769, 12.226], [6.187, 4.888, 13.066], [3.72, 3.667, 12.487], [9.681, 2.931, 15.418], [9.252, 5.818, 6.533], [8.962, 2.128, 7.018], [6.947, 2.058, 12.087], [9.866, 3.031, 13.835], [9.746, 4.379, 5.889], [3.961, 7.389, 9.246], [6.796, 8.162, 7.794], [7.65, 5.815, 6.938], [4.055, 0.388, 8.374], [0.745, 3.134, 7.796], [3.273, 10.039, 10.764], [5.156, 6.667, 23.08], [6.438, 8.685, 15.967], [7.793, 2.283, 16.636], [6.791, 8.285, 20.452], [5.155, 2.783, 24.553], [8.733, 0.211, 19.191], [3.405, 4.079, 24.183], [10.486, 9.681, 16.593], [1.656, 2.784, 24.556], [6.907, 9.33, 24.181], [10.406, 0.3, 22.795], [6.905, 2.829, 22.599], [5.137, 6.914, 21.026], [5.158, 8.035, 24.551], [5.155, 10.475, 24.605], [8.279, 4.158, 17.544], [3.403, 2.828, 22.598], [5.395, 8.319, 17.624], [3.406, 9.33, 24.181], [8.676, 1.503, 20.961], [6.903, 4.079, 24.183], [10.254, 7.853, 20.208], [1.591, 1.625, 20.993], [3.631, 7.271, 18.612], [3.406, 0.301, 22.791], [6.901, 9.752, 18.76], [8.653, 6.665, 23.081], [10.409, 8.08, 22.595], [8.778, 4.09, 20.44], [9.791, 6.53, 18.756], [10.406, 9.327, 24.182], [1.608, 6.884, 20.925], [3.407, 5.552, 22.794], [4.262, 7.264, 16.216], [4.454, 10.013, 17.483], [1.655, 6.665, 23.079], [1.9, 9.316, 20.096], [8.468, 6.788, 20.902], [7.563, 6.036, 15.099], [8.656, 8.034, 24.552], [8.655, 10.476, 24.61], [7.079, 2.867, 20.51], [1.494, 0.343, 17.167], [8.953, 0.577, 17.014], [10.406, 2.827, 22.601], [10.475, 2.885, 20.492], [1.809, 0.547, 19.21], [8.07, 5.464, 19.14], [5.77, 1.933, 17.009], [5.157, 1.416, 23.08], [3.407, 8.078, 22.596], [1.655, 5.225, 24.606], [5.155, 5.225, 24.608], [3.388, 8.011, 20.506], [1.655, 1.415, 23.083], [8.657, 2.785, 24.556], [2.324, 5.342, 16.928], [8.646, 9.242, 20.619], [8.652, 5.225, 24.609], [6.904, 5.551, 22.793], [1.149, 3.957, 19.446], [6.909, 8.08, 22.595], [1.655, 8.034, 24.55], [6.908, 0.303, 22.793], [1.656, 10.475, 24.608], [5.346, 0.812, 18.784], [10.404, 4.079, 24.185], [6.241, 4.378, 19.526], [6.733, 7.096, 18.73], [10.443, 1.487, 19.034], [8.657, 1.417, 23.084], [10.403, 5.552, 22.795], [2.722, 7.026, 17.062], [7.588, 7.844, 15.023], [8.612, 4.914, 10.704], [0.196, 10.158, 14.576], [3.443, 1.66, 18.822], [4.972, 4.517, 16.774], [7.038, 7.883, 13.344], [3.483, 4.033, 20.351], [10.192, 5.934, 16.296], [4.554, 0.637, 15.177], [3.082, 3.109, 14.972], [4.928, 9.319, 20.075], [1.278, 2.934, 17.023], [1.303, 7.804, 14.054], [7.391, 1.809, 18.778], [1.313, 8.003, 16.805], [5.434, 1.673, 20.741], [9.16, 8.18, 15.635]]}, "structure_after_r2SCAN": {"cell_angstrom": [10.5, 10.5, 30.0], "elements": "O O O O O O Si O O O O O Si Si O O Si O O Si O O Si Si O O O Si O Si Si O O O O O Si O O O Si O O Si Si Si O Si Si Si Si Si O O Si Si O O O O O Si O O Si O O O O O O O Hf O Hf Hf O Hf Hf Hf O Hf O O O O O O O Hf Hf O Hf Hf O O O O Hf O O O Hf O O O O Hf O O O O O Hf O O O Hf Hf Hf O Hf O O O Hf Hf O O O O O O O O O O Hf Hf O O O Hf O Ge Ge Ba O O Ba O Ba Ba Ba O O Ba O O O O O", "tags": "110111010000111101000011111101010110011010100010111110011111100110000001211121212222122121212111212211212112111221112111122221221122122221211122111111111111111111", "positions_angstrom": [[8.727, 4.168, 13.442], [4.945, 9.506, 12.704], [5.738, 10.232, 6.502], [5.979, 8.073, 10.882], [5.748, 3.731, 10.631], [7.188, 0.805, 14.469], [6.43, 6.566, 7.731], [2.509, 5.384, 13.646], [1.25, 0.537, 7.616], [0.655, 1.933, 5.495], [3.642, 8.702, 6.941], [6.142, 5.999, 9.252], [7.234, 4.477, 14.175], [5.126, 6.866, 10.24], [10.031, 1.443, 9.321], [7.5, 10.065, 12.096], [0.728, 7.141, 8.132], [2.265, 1.764, 9.679], [9.621, 7.134, 5.585], [8.644, 1.46, 8.47], [10.139, 5.967, 7.889], [3.02, 0.403, 5.823], [4.948, 4.389, 11.906], [0.906, 9.213, 13.476], [9.06, 7.195, 10.726], [0.861, 3.316, 13.371], [0.787, 6.308, 11.881], [2.489, 3.734, 13.619], [0.461, 9.756, 5.39], [6.42, 8.867, 12.255], [0.999, 1.764, 8.652], [4.528, 5.816, 11.287], [2.16, 6.698, 7.479], [0.959, 7.527, 9.668], [9.28, 1.619, 12.926], [4.944, 6.432, 7.016], [1.363, 0.512, 5.999], [4.993, 1.344, 10.413], [0.316, 8.913, 11.952], [7.773, 0.113, 8.244], [3.592, 0.77, 9.847], [8.379, 9.39, 6.073], [9.912, 9.006, 18.569], [7.14, 9.61, 7.13], [4.124, 10.233, 6.88], [3.674, 7.267, 7.651], [6.713, 3.32, 15.104], [10.28, 2.947, 6.48], [1.974, 6.71, 12.926], [0.058, 7.562, 11.053], [3.411, 9.264, 12.175], [6.334, 2.223, 10.567], [7.535, 2.296, 9.412], [0.056, 8.493, 7.536], [9.87, 8.713, 6.083], [7.766, 0.938, 13.008], [2.389, 9.967, 13.22], [3.069, 7.681, 12.138], [6.151, 4.71, 12.954], [3.641, 3.543, 12.371], [9.599, 2.718, 15.401], [9.252, 5.818, 6.533], [8.962, 2.128, 7.018], [6.968, 2.011, 12.012], [9.81, 2.877, 13.832], [9.746, 4.379, 5.889], [3.961, 7.389, 9.246], [6.796, 8.162, 7.794], [7.65, 5.815, 6.938], [4.055, 0.388, 8.374], [0.745, 3.134, 7.796], [3.212, 9.985, 10.732], [4.846, 6.373, 22.984], [6.242, 8.458, 15.896], [7.608, 2.045, 16.606], [6.485, 8.009, 20.37], [4.845, 2.489, 24.457], [8.459, -0.077, 19.116], [3.095, 3.785, 24.087], [10.266, 9.414, 16.552], [1.346, 2.49, 24.459], [6.597, 9.036, 24.085], [10.096, 0.006, 22.699], [6.595, 2.535, 22.503], [4.841, 6.646, 20.919], [4.848, 7.741, 24.455], [4.845, 10.181, 24.509], [7.998, 3.915, 17.473], [3.093, 2.534, 22.502], [5.132, 8.096, 17.547], [3.096, 9.036, 24.085], [8.387, 1.214, 20.865], [6.593, 3.785, 24.087], [9.976, 7.578, 20.146], [1.298, 1.371, 20.896], [3.375, 7.03, 18.493], [3.096, 0.007, 22.695], [6.62, 9.492, 18.678], [8.343, 6.371, 22.985], [10.099, 7.786, 22.498], [8.481, 3.807, 20.352], [9.486, 6.269, 18.692], [10.096, 9.033, 24.086], [1.316, 6.595, 20.806], [3.097, 5.258, 22.698], [4.043, 7.039, 16.094], [4.235, 9.804, 17.321], [1.345, 6.371, 22.983], [1.616, 9.058, 20.068], [8.144, 6.5, 20.81], [7.324, 5.837, 15.061], [8.346, 7.74, 24.456], [8.345, 10.182, 24.514], [6.799, 2.58, 20.429], [1.264, 0.056, 17.121], [8.708, 0.294, 16.932], [10.096, 2.533, 22.505], [10.182, 2.61, 20.385], [1.523, 0.273, 19.164], [7.765, 5.215, 19.111], [5.565, 1.739, 16.92], [4.847, 1.122, 22.984], [3.097, 7.784, 22.5], [1.345, 4.931, 24.51], [4.845, 4.931, 24.512], [3.089, 7.724, 20.414], [1.345, 1.121, 22.986], [8.347, 2.491, 24.46], [2.145, 5.073, 16.803], [8.354, 8.948, 20.527], [8.342, 4.931, 24.513], [6.594, 5.257, 22.697], [0.857, 3.677, 19.318], [6.599, 7.786, 22.499], [1.345, 7.74, 24.454], [6.598, 0.009, 22.697], [1.346, 10.181, 24.512], [5.074, 0.567, 18.686], [10.094, 3.785, 24.089], [5.95, 4.092, 19.436], [6.443, 6.826, 18.627], [10.165, 1.212, 18.936], [8.347, 1.123, 22.988], [10.093, 5.258, 22.699], [2.504, 6.763, 16.935], [7.424, 7.641, 14.986], [8.456, 4.921, 10.88], [0.084, 10.002, 14.544], [3.163, 1.386, 18.727], [4.882, 4.361, 16.755], [7.002, 7.78, 13.27], [3.195, 3.763, 20.274], [9.967, 5.605, 16.337], [4.478, 0.466, 15.074], [3.074, 2.973, 14.873], [4.624, 9.034, 19.908], [1.246, 2.622, 16.938], [1.319, 7.706, 14.01], [7.142, 1.536, 18.692], [1.068, 7.711, 16.727], [5.148, 1.386, 20.627], [9.023, 7.915, 15.525]]}, "run_times": ["melt and quench of 2 cells with the learned potential PET-MAD, 64 runs (162 atoms): 2,371 to 5,927 s each on 4 vCPUs (AMD EPYC, Intel Xeon).", "r²SCAN relaxation, 126 runs (162 atoms): 121 to 983 s each on 16 vCPUs (AMD EPYC, Intel Xeon).", "HSE06 single point, 4 runs (162 atoms): 377 to 1,024 s each on 16 vCPUs (AMD EPYC, Intel Xeon).", "r²SCAN relaxation (162 atoms): 635 s on 16 vCPUs (AMD EPYC)."]}